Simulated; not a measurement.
{"formula": "Ti4Te5S", "space_group": "C2/m", "property": "orbital make-up of the electronic states", "method": {"name": "r²SCAN, with Löwdin's projections of the states", "program": "our DFT code", "known_error": "In our tests on 61 crystals, our DFT code and VASP agreed within 0.05 eV on a centre and 1 point on a share nine times in ten, but another choice of orbitals often changes a share by 10 to 60% of itself, and typically moves a centre by 0.1 eV, or by 0.3 for an early metal's d and 0.7 for a metal's p."}, "notes": ["Our DFT code projects the states on free atoms' orbitals, made orthogonal by Löwdin's method, and our own script averages over energy, so counts and shares are approximate.", "A shell's centre is the mean energy of the middle 80% of its filled states, over all its element's atoms, and its marks are the means around their 10% and 90% points. Its count includes its share of the bonds, so a formally empty shell has one too.", "Energies are from the Fermi level, and states are counted down to −17 eV. A shell may have gaps between its marks, so its centre is a mean and needn't be a level. Weight in a distant band can pull a mark far out, and the centre too.", "Densities of states are of both spins, and are converged to about 5%, except beside narrow peaks and in dips. Those at the Fermi level are averaged over about 0.1 eV, so beside a steep edge they take in its tail.", "The rest of the states lies in shells that aren't named, such as most elements' outer s, or in no orbital, as between the atoms. Most metals' empty p shells aren't projected on, so their neighbours' counts and shares take in part of that weight.", "These states are calculated without spin–orbit coupling, which would split Te 5p."], "structure": {"cell": {"a": 16.9, "b": 3.699, "c": 7.718, "beta": 102.48}, "sites": [["Ti", "4i", 0.142, 0, 0.5723], ["Ti", "4i", 0.4982, 0, 0.7089], ["Te", "2a", 0, 0, 0], ["Te", "4i", 0.3284, 0, 0.6709], ["Te", "4i", 0.3375, 0, 0.1611], ["S", "2c", 0, 0, 0.5]], "relaxed_in": "r²SCAN", "starting_structure": "a calculated one from the Alexandria database"}, "values": {"filled_shells": {"Ti 3d": {"electrons_per_atom": 3.0, "centre_eV": -2.21, "lower_mark_eV": -6.5, "upper_mark_eV": -0.4}, "Te 5s": {"electrons_per_atom": 1.8, "centre_eV": -11.32, "lower_mark_eV": -12.2, "upper_mark_eV": -8.7}, "Te 5p": {"electrons_per_atom": 4.4, "centre_eV": -2.93, "lower_mark_eV": -4.8, "upper_mark_eV": -1.0}, "S 3p": {"electrons_per_atom": 4.5, "centre_eV": -6.23, "lower_mark_eV": -6.9, "upper_mark_eV": -4.7}}, "states_at_the_fermi_level_per_eV_per_atom": 0.39, "mean_states_per_eV_per_atom_in_ranges_from_the_fermi_level": {"−1.5 to 0 eV": 0.59, "−0.3 to 0 eV": 0.4, "0 to 0.3 eV": 0.42, "0 to 1.5 eV": 1.06}, "shares_at_the_fermi_level_percent": {"Ti 3d": 70, "Te 5p": 24, "Te 5s": 1, "the rest": 4}, "states_at_the_fermi_level_per_eV_per_atom_of_its_element": {"Ti 3d": 0.69, "Te 5s": 0.006, "Te 5p": 0.19, "S 3p": 0.017}}, "ground_state": {"method": "r²SCAN", "program": "our DFT code", "energy_above_hull_meV_per_atom": 78, "magnetic_order": "none"}, "notes_on_the_results": {"notes": ["Within 1.5 eV of the Fermi level the density of states, per eV and atom and averaged over about 0.1 eV, is highest (1.86) at +1.15 eV. Within 1.5 eV of the Fermi level it is lowest (0.38) at −0.15 eV."]}, "run_times": {"this_property": ["Our DFT code, r²SCAN single point with density of states (10 atoms, 500 k-points, 2,916-point k-mesh for the density of states): 88 s on 16 vCPUs (Intel Xeon)."]}}